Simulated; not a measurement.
{"formula": "NaLaCd2O4", "space_group": "I4/mmm", "property": "effective masses", "method": {"name": "r²SCAN without spin–orbit coupling or phonons, as the bare bands' conductivity masses, averaged over each edge's carriers at 300 K", "program": "The DFT code and BoltzTraP2 26.3.1"}, "notes": ["A carrier's mass is the harmonic mean over directions.", "The distance to the next band is the least at one k-point, among the states within 0.1 eV of the edge.", "Coordinates of k are in the reciprocal axes of the conventional cell.", "The remaining notes are on the crystal's structure and ground state.", "The gap of an oxide of Zn, Cd, In or tetravalent Sn in r²SCAN is often half the real one."], "caution": "Some of these results are doubtful; see the notes after them.", "values": {"electron_mass_mₑ": 0.21, "electron_masses_by_direction_mₑ": {"in the ab plane": 0.22, "along c": 0.2}, "electron_density_of_states_mass_mₑ": 0.21, "effective_density_of_conduction_states_at_300_K_per_cm3": 2.4e+18, "conduction_bottom_at": "Γ", "distance_to_the_next_conduction_band_eV": 4.37, "hole_mass_mₑ": 0.96, "hole_masses_by_direction_mₑ": {"in the ab plane": 1.4, "along c": 0.6}, "hole_density_of_states_mass_mₑ": 6.2, "effective_density_of_valence_states_at_300_K_per_cm3": 3.9e+20, "valence_top_at": "near k = (0.56, 0, 0)", "distance_to_the_next_valence_band_eV": 0.0}, "structure": {"cell": {"a": 4.807, "c": 9.693}, "sites": [["Na", "2a", 0, 0, 0], ["La", "2b", 0, 0, 0.5], ["Cd", "4d", 0, 0.5, 0.25], ["O", "4c", 0, 0.5, 0], ["O", "4e", 0, 0, 0.2489]], "relaxed_in": "r²SCAN", "starting_structure": "a calculated one from the Alexandria database"}, "ground_state": {"method": "r²SCAN", "program": "dft", "energy_above_hull_meV_per_atom": 34, "magnetic_order": "none"}, "notes_on_the_results": {"notes": ["With spin–orbit coupling the valence top is at Γ, so the holes' masses may differ from these.", "The gap of these bands, 0.92 eV, is well under HSE06's with spin–orbit coupling, 1.62, so a light band's mass is probably too light."], "on_the_method": {"known_error": "These bands' gap is far from HSE06's, which our tests don't cover, and a light band's mass can then be off by a factor of two or more."}}, "run_times": {"this_property": ["r²SCAN single point with band energies, 3 runs (8 atoms, 200 k-points): from 9 s (bands at 1 k-point) to 25 s (bands at 244 k-points) on 4 vCPUs (Intel Xeon), summing to 46 s.", "r²SCAN single point with band energies, 4 runs (8 atoms, 200 k-points): from 10 s (bands at 251 k-points) to 15 s (bands at 275 k-points) on 16 vCPUs (Intel Xeon), summing to 51 s.", "BoltzTraP2, band interpolation and Boltzmann transport (8 atoms, 4 bands, 784 irreducible k-points): 26 s on 4 vCPUs (AMD EPYC).", "Together these used 18 vCPU-minutes."]}}